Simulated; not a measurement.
{"formula": "KMnF4", "space_group": "P2_1/c", "property": "effective masses", "method": {"name": "r²SCAN+U without spin–orbit coupling or phonons, as the bare bands' conductivity masses, averaged over each edge's carriers at 300 K", "program": "The DFT code and BoltzTraP2 26.3.1"}, "notes": ["A carrier's mass is the harmonic mean over directions.", "The distance to the next band is the least at one k-point, among the states within 0.1 eV of the edge.", "A density-of-states mass is that of one band with both spins which would hold as many carriers.", "The moments are held in their order, which a real crystal may have lost at 300 K. Another order, even of nearly the same energy, can halve or double a heavy mass.", "Values are capped at 50 mₑ. A heavier mass is only rough, and the interpolation's noise can make it far too light.", "These masses can depend strongly on the U, and with the same U two codes differed by a quarter in one of our tests. Real carriers in such a crystal may hop as small polarons, which are left out.", "Coordinates of k are in the reciprocal axes of the conventional cell.", "The remaining notes are on the crystal's structure and ground state.", "In our tests on five chlorides and bromides, the gap in r²SCAN with a U was up to 1.5 eV too narrow. We have tested no fluoride, whose gap may be several eV too narrow.", "r²SCAN+U can choose the wrong magnetic order, or give one to a crystal that really has none."], "caution": "Some of these results are doubtful; see the notes after them.", "values": {"electron_mass_mₑ": 11, "electron_masses_by_direction_mₑ": {"along c": 7.5, "along b": 8.0, "along a": "over 50"}, "electron_density_of_states_mass_mₑ": 12, "effective_density_of_conduction_states_at_300_K_per_cm3": 1e+21, "conduction_bottom_at": "near k = (0.5, 0.25, 0)", "distance_to_the_next_conduction_band_of_its_spin_eV": 0.0, "distance_to_the_conduction_bottom_of_the_other_spin_eV": 1.79, "hole_mass_mₑ": 4.0, "hole_masses_by_direction_mₑ": {"along b": 2.6, "along c": 2.8, "along a": "over 50"}, "hole_density_of_states_mass_mₑ": 4.4, "effective_density_of_valence_states_at_300_K_per_cm3": 2.3e+20, "valence_top_at": "Γ", "distance_to_the_next_valence_band_of_its_spin_eV": 0.47, "distance_to_the_valence_top_of_the_other_spin_eV": 2.32}, "structure": {"cell": {"a": 5.753, "b": 7.673, "c": 7.731, "beta": 90.62}, "sites": [["K", "4e", 0.4867, 0.1932, 0.2466], ["Mn", "2a", 0, 0, 0], ["Mn", "2c", 0, 0, 0.5], ["F", "4e", 0.0978, 0.5205, 0.2332], ["F", "4e", 0.1214, 0.2305, 0.0018], ["F", "4e", 0.2907, 0.5624, 0.9338], ["F", "4e", 0.2896, 0.5785, 0.5555]], "relaxed_in": "r²SCAN+U (U = 1.7 eV on Mn)", "starting_structure": "a measured one from the Crystallography Open Database"}, "ground_state": {"method": "r²SCAN+U", "program": "dft", "energy_above_hull_meV_per_atom": 0, "magnetic_order": "ferromagnetic", "kind_of_order_is_decided_in_this_method": false}, "notes_on_the_results": {"notes": ["Electrons, whose edge lies at a point near k = (0.5, 0.25, 0): 7.45 mₑ along c, 8.01 along b and 170 along a, with a harmonic mean of 11.3. Their density-of-states mass, that of one band with both spins which would hold as many carriers as all their valleys do, is 11.9 mₑ. At the edge's own wavevector, the next band of its spin lies 0.18 eV higher. Among the states within 0.1 eV of the edge, that vertical distance falls to zero. The other spin's edge lies about 1.79 eV higher.", "Holes, whose edge lies at Γ: 2.56 mₑ along b, 2.81 along c and 300 along a, with a harmonic mean of 4.00. Their density-of-states mass, that of one band with both spins which would hold as many carriers as all their valleys do, is 4.37 mₑ. At the edge's own wavevector, the next band of its spin lies 0.78 eV lower. Among the states within 0.1 eV of the edge, that vertical distance falls to about 0.47 eV. The other spin's edge lies about 2.32 eV lower.", "HSE06 puts the conduction bottom at zone-boundary point k = (0.5, 0, 0), so the electrons' masses may differ from these.", "HSE06 puts the valence top at zone-boundary point k = (0.5, 0, 0), so the holes' masses may differ from these.", "The gap of these bands, 2.04 eV, is well under HSE06's, 3.72, but HSE06 can overstate the gaps of such compounds, so either may be the nearer.", "The remaining notes are on the crystal's structure and ground state.", "The magnetic order is undecided, since the lowest states are too close to rank with confidence."], "on_the_method": {"known_error": "We have no test on magnets or on bands as narrow as its electrons' and holes', whose masses depend strongly on the functional and the U, and whose real carriers often hop as small polarons."}}, "run_times": {"this_property": ["r²SCAN+U single point with band energies, 7 runs (24 atoms, 128 k-points, spin-polarised): from 21 s (bands at 2 k-points) to 87 s (bands at 259 k-points) on 16 vCPUs (AMD EPYC), summing to 7.2 min.", "BoltzTraP2, band interpolation and Boltzmann transport (24 atoms, 6 bands, 797 irreducible k-points): 35 s on 4 vCPUs (AMD EPYC).", "Together these used 2.0 vCPU-hours."]}}